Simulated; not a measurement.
{"formula": "RuPtAl2", "space_group": "Fm-3m", "property": "Mössbauer parameters", "of": {"nucleus": "99Ru"}, "method": {"name": "r²SCAN", "program": "dft", "known_error": "In our tests its isomer shifts missed 11 measured ones by 0.06 mm/s on average, of a range of 1.9."}, "notes": ["The parameters are for atoms at rest. Velocities are for the γ ray of 89.4 keV.", "The isomer shift is against Ru metal, from the density at the nucleus by a straight line that is fitted to the measured shifts of 11 sites. Four of those are complex ions, which we calculated in salts of our own choice.", "The values leave out spin–orbit coupling."], "values": {"sites": {"Ru": {"isomer_shift_mm_per_s": -0.56, "quadrupole_coupling_mm_per_s": 0}}}, "structure": {"cell": {"a": 6.008}, "sites": [["Ru", "4a", 0, 0, 0], ["Pt", "4b", 0.5, 0.5, 0.5], ["Al", "8c", 0.25, 0.25, 0.25]], "relaxed_in": "r²SCAN", "starting_structure": "a calculated one from the Open Quantum Materials Database"}, "ground_state": {"method": "r²SCAN", "program": "dft", "energy_above_hull_meV_per_atom": 36, "magnetic_order": "none"}, "notes_on_the_results": {"notes": ["By Löwdin's projections, Ru's d orbitals hold 7.73 electrons. These counts move charge from anions to cations, so they compare only between sites with like neighbours, and to about 0.03 electron.", "The remaining notes are on the crystal's structure and ground state.", "The crystal lies 36 meV per atom above another structure of this formula, one from OQMD in space group P4/mmm."]}, "run_times": {"this_property": ["r²SCAN single point with electric field gradients, 2 runs (4 atoms): 11 s (19×19×19 k-mesh) and 25 s (26×26×26 k-mesh) on 4 vCPUs (Intel Xeon).", "r²SCAN single point (4 atoms, 16×16×16 k-mesh): 6 s on 4 vCPUs (AMD EPYC).", "Together these used 2.8 vCPU-minutes."]}}